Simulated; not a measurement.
{"formula": "NaGa4I5", "space_group": "I4/m", "property": "refractive index and optical absorption", "method": {"name": "r²SCAN+rVV10 by independent particles, moved to HSE06's gap, without excitons, local fields, phonons or spin–orbit coupling", "program": "dft", "known_error": "In our tests on 54 crystals with direct gaps over 1.2 eV, it missed the refractive index measured below the gap by 3% on average, while Abbe numbers were about a quarter too high, and absorption near the edge was often only half the measured."}, "notes": ["The onsets share the error of HSE06's gap. In our tests on 31 oxides and halides of Zn, Cd, Ga, In, Ge, Sn or Sb, HSE06's gap was nearly always narrower than the measured one, by 0.55 eV on average.", "Coordinates of k are in the reciprocal axes of the conventional cell.", "The remaining notes are on the crystal's structure and ground state.", "The gap of a halide in r²SCAN+rVV10 is typically 25 to 35% too narrow, by our tests."], "caution": "Some of these results are doubtful; see the notes after them.", "structure": {"cell": {"a": 10.264, "c": 6.487}, "sites": [["Na", "2a", 0, 0, 0], ["Ga", "8h", 0.201, 0.3969, 0], ["I", "2b", 0, 0, 0.5], ["I", "8h", 0.0992, 0.7057, 0]], "relaxed_in": "r²SCAN+rVV10", "starting_structure": "a calculated one from the Alexandria database"}, "values": {"refractive_index_at_long_wavelengths": 2.66, "electronic_permittivity": 7.05, "refractive_index_at_589_nm": 3.05, "refractive_index_at_589_nm_by_polarisation": {"across c": 2.99, "along c": 3.17}, "birefringence_at_long_wavelengths": 0.077, "birefringence_at_589_nm": 0.182, "abbe_number": null, "onset_of_direct_absorption_at_1_per_μm_eV": 2.25, "onset_above_band_gap_eV": 0.03, "onset_of_direct_absorption_at_10_per_μm_eV": 2.77, "direct_absorption_at_589_nm_per_μm": 0, "efficiency_of_an_ideal_solar_cell_0.5_μm_thick_by_direct_absorption_percent": 16.8}, "ground_state": {"method": "r²SCAN+rVV10", "program": "dft", "energy_above_hull_meV_per_atom": 100, "magnetic_order": "none"}, "notes_on_the_results": {"notes": ["Every transition is moved up by 0.33 eV, which makes the least direct gap 2.22 eV, as in HSE06. That is also its band gap.", "The transition across r²SCAN+rVV10's least direct gap, at the zone-boundary point k = (0.5, 0, 0.5), is allowed: its Kane energy 2|p|²/m is 1.01 eV, as a mean over polarisations (0.56 across c and 1.9 along c).", "The polarisations' onsets lie close together: their spread, from where one reaches 1 per μm to where all do, is 0.08 eV.", "Up to 9 eV, the mean ε₂, smoothed by 0.1 eV, has peaks of 13 at 3.9 eV, 11 at 4.8 eV and 4.8 at 7.5 eV.", "The mean index rises by 0.4297 from 656 to 486 nm, for an Abbe number of 4.8, which doesn't count, since the crystal absorbs at or near those wavelengths.", "Sunlight (AM1.5G) offers 10.3 mA/cm² above the band gap of 2.22 eV, of which a film 500 nm thick on a mirror, with no reflection at its front, absorbs 9.5. With only the radiative loss of a perfect absorber with that gap, a film's efficiency would be 16.8%.", "Spin–orbit coupling, which is left out, narrows the least direct gap by 0.05 eV, and may move the onsets by as much."]}, "run_times": {"this_property": ["HSE06 single point with band energies (10 atoms, 45 k-points, bands at 2 k-points): 30 s on 16 vCPUs (Intel Xeon).", "r²SCAN+rVV10 single point with independent-particle optics (10 atoms, 45 k-points, 132 bands, k·p interpolation between the k-points): 94 s on 4 vCPUs (Intel Xeon).", "r²SCAN+rVV10 single point with independent-particle optics (10 atoms, 45 k-points, 1 k-point for the optics, 21 empty bands): 40 s on 4 vCPUs (Intel Xeon).", "Together these used 17 vCPU-minutes."]}}